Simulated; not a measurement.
{"material": "amorphous Ge₂₁Te₆₅S₁₄", "family": "selector and phase-change alloys", "design": {"base": "Te", "second": "S", "second_percent": 14, "third": "Ge", "third_percent": 21, "fourth": null, "fourth_percent": 0}, "nominal_atomic_percent": {"Ge": 21.0, "S": 14.0, "Te": 65.0}, "method": "One cell of this glass, which learned potentials quenched from the melt and DFT then relaxed. One cell's values scatter about the glass's. The melts were cooled under a load, which was chosen to bring six trial glasses near their measured densities. So fast a quench leaves more disorder than a real glass has, and the composition may really crystallise or unmix. VASP then calculated the cells in r²SCAN+rVV10 at one k-point, without spin. A cell counts as relaxed if no force is over 0.15 eV/Å. A learned potential proposes how the ions follow a strain or a field, and directions in which it slides are pinned. That can leave one cell's modulus a fifth too high. The moduli are Voigt's averages, an upper bound. Neighbours are counted within 0.4 Å of the sum of their covalent radii but not across four-membered rings, and their means are over the atoms. The mean bond length averages each kind of bond's median. The formation energy is from the elements' crystals and molecules, whose runs had their own cutoff and k-meshes, with no correction. The electrons' responses are plain r²SCAN's. The spectrum is of independent electrons on a finer mesh, with the empty bands raised by HSE06's shift. Tauc's line is fitted where α is 100,000 to 400,000 per cm. The index is at 1550 nm, from that spectrum alone. The index leaves out the defects' absorption, below the Tauc gap or under 0.25 eV in r²SCAN. A nearly gapless cell's index can be a fifth from the others'.", "check_against_measurements": {"summary": "Against measurements on chalcogenide films and glasses, this method's mean error, and its root-mean-square error in a change, were: density 3% low and 4% (32 cases, and 1 with no value); Young's modulus 14% low and 20% (32 cases); index 7% high and 11% (18 cases); dielectric constant κ 4% high and 24% (8 cases, and 2 with no value); Tauc gap 22% low and 29% (27 cases). Over amorphous materials of all sorts, they were 1% high and 2% for 50 bond lengths, and 1% high and 13% for 53 coordination numbers. Between like materials the Tauc gap did no better than predicting no change. There were too few cases to judge dielectric constant κ. No formation energy or thermal conductivity was compared.", "properties": {"density": {"bar": "met", "least_change_taken_as_resolved": "10%"}, "Young's modulus": {"bar": "missed, with an error in a change of 20%, against a bar of 13% and 44% for predicting no change", "least_change_taken_as_resolved": "22%"}, "refractive index": {"bar": "missed, with an error in a change of 11%, against a bar of 3.5% and 22% for predicting no change", "least_change_taken_as_resolved": "13%"}, "mean bond length": {"bar": "missed, with an error in a change of 2.7% among films, against a bar of 2% and 22% for predicting no change", "least_change_taken_as_resolved": "4%"}, "mean coordination number": {"bar": "missed, with an error in a change of 13% (15% among films), against a bar of 10% and 69% for predicting no change", "least_change_taken_as_resolved": "17%"}}, "failed": {"Tauc gap, between like materials": "an error in a change of 29%, against a bar of 9% and 24% for predicting no change"}}, "atoms_in_the_cell": {"Ge": 21, "S": 14, "Te": 65}, "density_g_per_cm3": 5.014, "youngs_modulus_gpa": 20.775, "mean_coordination": 2.6, "mean_bond_length_angstrom": 2.629, "formation_energy_ev_per_atom": -0.004, "static_dielectric_constant": 25.34, "refractive_index": 3.891, "tauc_gap_ev": 0.758, "bulk_modulus_gpa": 14.589, "shear_modulus_gpa": 8.227, "electronic_dielectric_constant": 13.702, "hse06_gap_between_levels_at_gamma_ev": 1.113, "failures": [], "structure_from_the_learned_potential": {"cubic_cell_side_angstrom": 14.885, "positions_angstrom": {"Ge": [[9.851, 3.201, 1.919], [5.867, 9.216, 1.394], [4.528, 10.476, 8.028], [5.468, 0.034, 10.36], [12.061, 6.177, 11.679], [10.617, 8.895, 9.783], [8.992, 1.296, 10.371], [12.248, 0.367, 1.276], [12.804, 6.959, 7.882], [13.271, 13.877, 5.193], [2.832, 6.05, 0.433], [0.393, 5.481, 12.742], [1.978, 0.941, 9.261], [4.74, 10.149, 4.572], [6.878, 11.726, 5.901], [7.323, 5.542, 0.561], [2.818, 4.548, 8.169], [3.044, 12.345, 8.838], [12.817, 2.496, 4.045], [10.891, 6.106, 0.031], [1.449, 4.593, 4.325]], "S": [[3.947, 9.838, 2.515], [10.431, 7.681, 11.683], [7.696, 3.704, 1.823], [2.983, 14.368, 7.818], [4.919, 12.336, 4.994], [13.84, 1.122, 5.488], [13.887, 7.231, 12.369], [11.175, 5.015, 1.947], [8.842, 6.925, 14.617], [12.694, 8.919, 8.992], [11.481, 4.695, 13.259], [6.616, 11.307, 8.077], [13.459, 2.098, 1.941], [3.619, 9.285, 6.298]], "Te": [[8.543, 3.892, 10.146], [14.779, 11.767, 1.454], [9.783, 3.988, 7.74], [7.68, 4.409, 5.911], [12.684, 0.784, 8.832], [4.605, 0.303, 0.444], [3.6, 5.151, 5.786], [7.314, 0.422, 12.152], [14.768, 7.668, 1.76], [1.952, 2.605, 2.686], [4.189, 3.731, 0.531], [1.411, 9.27, 10.511], [6.609, 14.856, 2.378], [14.772, 3.141, 11.64], [10.217, 2.257, 4.324], [8.887, 14.833, 8.154], [7.766, 12.51, 14.602], [7.231, 8.005, 10.594], [11.629, 12.098, 14.19], [5.078, 4.076, 9.351], [7.74, 10.267, 12.458], [5.761, 1.732, 4.284], [12.557, 8.7, 4.755], [0.752, 12.783, 5.301], [2.251, 6.778, 3.06], [4.915, 12.451, 14.693], [11.362, 0.76, 11.305], [11.886, 13.303, 3.015], [2.085, 10.744, 14.808], [10.557, 11.18, 5.517], [6.089, 6.844, 2.438], [0.645, 11.312, 8.769], [5.858, 4.823, 13.468], [1.0, 11.52, 12.419], [0.69, 1.862, 14.056], [0.192, 7.291, 6.705], [10.865, 6.817, 6.098], [4.276, 12.688, 11.098], [5.296, 9.245, 13.748], [6.143, 6.073, 7.456], [12.637, 4.846, 9.504], [1.377, 6.45, 9.335], [2.077, 14.58, 12.953], [0.208, 9.947, 3.502], [10.091, 1.296, 0.169], [12.085, 8.436, 0.266], [0.999, 2.743, 7.729], [3.084, 1.017, 4.641], [12.564, 11.335, 11.747], [2.687, 6.412, 12.043], [1.679, 13.693, 2.888], [0.301, 4.995, 0.411], [4.566, 8.742, 10.013], [6.199, 0.387, 7.861], [7.774, 10.911, 2.073], [13.567, 14.244, 14.153], [0.073, 14.752, 10.665], [7.221, 9.34, 4.824], [10.81, 9.288, 2.606], [8.693, 13.303, 5.094], [3.724, 1.959, 10.981], [10.021, 11.348, 10.432], [11.991, 13.064, 7.332], [13.76, 4.758, 4.924], [8.839, 7.947, 8.175]]}}, "structure_relaxed_by_dft": {"cubic_cell_side_angstrom": 15.038, "positions_angstrom": {"Ge": [[9.937, 3.266, 2.017], [5.969, 9.304, 1.435], [4.63, 10.644, 8.032], [5.544, 15.006, 10.45], [12.146, 6.205, 11.866], [10.652, 8.922, 9.98], [9.104, 1.326, 10.31], [12.353, 0.454, 1.272], [12.918, 7.027, 8.074], [13.362, 14.097, 5.113], [2.78, 5.961, 0.479], [0.347, 5.559, 12.887], [2.013, 0.95, 9.335], [4.863, 10.266, 4.6], [7.002, 11.909, 5.938], [7.351, 5.555, 0.716], [2.906, 4.585, 8.252], [3.142, 12.469, 8.893], [12.989, 2.616, 4.055], [10.951, 6.131, 0.075], [1.452, 4.737, 4.535]], "S": [[4.051, 9.984, 2.539], [10.458, 7.65, 11.854], [7.769, 3.758, 2.037], [2.992, 14.509, 7.885], [4.974, 12.448, 5.116], [14.077, 1.155, 5.383], [13.998, 7.304, 12.468], [11.234, 5.103, 2.029], [8.868, 6.882, 14.794], [12.728, 8.984, 9.174], [11.626, 4.72, 13.482], [6.771, 11.345, 8.095], [13.561, 2.205, 1.921], [3.774, 9.357, 6.327]], "Te": [[8.685, 3.93, 10.214], [0.219, 11.902, 1.411], [9.958, 4.084, 7.797], [7.852, 4.471, 5.958], [12.838, 0.881, 8.656], [4.763, 0.405, 0.222], [3.722, 5.314, 5.9], [7.475, 0.398, 12.14], [14.893, 7.738, 1.829], [1.89, 2.709, 2.896], [4.195, 3.728, 0.884], [1.428, 9.352, 10.654], [6.439, 14.912, 2.445], [14.883, 3.233, 11.768], [10.404, 2.289, 4.397], [8.897, 0.035, 8.07], [7.874, 12.581, 14.638], [7.238, 8.05, 10.733], [11.957, 12.175, 14.493], [5.189, 4.023, 9.368], [7.804, 10.282, 12.604], [5.767, 1.751, 4.276], [12.516, 8.829, 4.842], [0.678, 12.928, 5.276], [2.233, 6.848, 3.058], [5.054, 12.71, 14.731], [11.536, 0.711, 11.092], [11.931, 13.51, 2.985], [2.163, 10.636, 14.86], [10.671, 11.36, 5.415], [6.102, 6.936, 2.541], [0.776, 11.344, 8.811], [5.854, 4.734, 13.858], [0.877, 11.463, 12.543], [0.789, 1.944, 14.126], [0.116, 7.436, 6.87], [10.941, 6.863, 6.287], [4.373, 12.75, 11.186], [5.372, 9.318, 13.949], [6.251, 6.133, 7.464], [12.73, 4.883, 9.678], [1.457, 6.494, 9.447], [2.007, 14.741, 12.921], [0.066, 10.055, 3.51], [10.135, 1.399, 0.243], [12.119, 8.469, 0.293], [1.053, 2.801, 7.812], [3.1, 1.145, 4.818], [12.678, 11.287, 12.013], [2.68, 6.435, 12.19], [1.853, 13.822, 2.983], [0.202, 5.001, 0.384], [4.642, 8.971, 10.097], [6.151, 0.272, 7.902], [7.839, 11.084, 2.049], [13.718, 14.465, 14.342], [0.112, 14.885, 10.737], [7.385, 9.537, 4.809], [10.824, 9.329, 2.617], [8.752, 13.532, 5.05], [3.804, 1.973, 11.037], [10.11, 11.376, 10.709], [12.087, 13.311, 7.262], [13.869, 4.908, 5.022], [8.923, 7.965, 8.304]]}}, "run_times": ["melt and quench on a learned NEP in LAMMPS, and an anneal on PET-MAD-S 1.6, 6 runs (100 atoms): 758 to 999 s each on 4 vCPUs (AMD EPYC).", "r²SCAN+rVV10 relaxation in VASP, 6 runs (100 atoms): 791 to 1,543 s each on 16 vCPUs (AMD EPYC, Intel Xeon).", "r²SCAN response to a field in VASP, 2 runs (100 atoms): 1,945 to 5,964 s each on 16 vCPUs (AMD EPYC, Intel Xeon).", "r²SCAN+rVV10 force constants in VASP, 2 runs (100 atoms): 683 to 957 s each on 16 vCPUs (AMD EPYC, Intel Xeon).", "r²SCAN+rVV10 elastic constants in VASP, 6 runs (100 atoms): 761 to 2,133 s each on 16 vCPUs (AMD EPYC, Intel Xeon).", "HSE06 levels in VASP, 4 runs (100 atoms): 114 to 328 s each on 16 vCPUs (AMD EPYC, Intel Xeon).", "r²SCAN optical spectrum in VASP, 4 runs (100 atoms): 483 to 916 s each on 16 vCPUs (AMD EPYC, Intel Xeon).", "r²SCAN response to a field in VASP, with no result, 2 runs: 166 to 12,648 s each on 16 vCPUs (AMD EPYC)."]}